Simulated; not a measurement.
{"material": "amorphous Ga₀.₆P₀.₄O₁.₉ on GaN", "family": "amorphous insulators on GaN and silicon carbide", "design": {"channel": "GaN", "host": "Ga", "guest": "P", "share": 0.4, "nitrogen": 0}, "what": "one periodic stack of amorphous Ga₀.₆P₀.₄O₁.₉ and GaN(0001), with two interfaces", "formula": "Ga145H18N120O89P17", "method": "Quenched from the melt with the learned potential PET-MAD, and partly relaxed in r²SCAN with the channel's inner planes held. The barriers use this stack's line-up, HSE06 edges for the channel, and dielectric-dependent PBE0 edges for the vibrating glass. The channel is two mirrored halves, whose backs are capped with hydrogen and face each other across a gap.", "check_against_measurements": {"summary": "Barriers for holes were compared with 18 photoemission values from three groups, mostly of simple oxides on GaN. A change of insulator within one group's values was 0.63 eV off, against 1.03 eV for predicting no change, but among the metal oxides alone it was hardly better than predicting no change. Barriers for electrons failed the same check (1.6 eV off, no better than no change), and oxynitrides, the interface's own dipole and the other properties are unchecked.", "properties": {"barrier for holes": {"bar": "missed, with an error in a change of 0.63 eV, where 0.5 was allowed and predicting no change gives 1.03", "least_change_taken_as_resolved": "0.65 eV"}}, "failed": {"barrier for electrons": "an error in a change of 1.63 eV, against a bar of 0.50 and 1.60 for predicting no change"}}, "known_limit": "Against 12 measured cases on GaN and SiC, ten of this method's conduction edges were within about 0.8 eV, as often high as low. MgO's was about 3 eV too low, and that of an oxide of Al and Ti 1.5 eV too high. So a change in the barrier for electrons between insulators was no better than predicting none.", "caveats": ["By our own rule, a cell is partly crystallised if its cations' strongest Bragg peak is over half a perfect crystal's. Glassy ones have 0.15 to 0.4 of it, and some lie between.", "The hybrid's gaps of these glasses can miss those of real films by about 2 eV either way. Silica's is 9.9 eV against a measured 8.9 (Afanas'ev and Stesmans, 2000), and MgO's barriers on GaN are 2.3 eV for holes and 0.1 for electrons, against a measured 1.2 and 2.8 (Supardan and colleagues, 2019)."], "against_photoemission": "This very pair wasn't compared. In the check's Ga₂O₃ on GaN, the insulator's conduction edge over the channel's valence edge is 0.38 eV below one group's measured value, and the barrier for holes is within 0.1 eV of one group's measured value. This design may miss by another amount.", "quench_ps": 14.4, "partly_crystallised": false, "strongest_bragg_peak_of_the_cations": 0.223, "barriers_ev": {"electrons": 2.617, "holes": 1.464}, "r2scan_gap_at_one_k_point_ev": 1.79, "largest_force_left_ev_angstrom": 0.119, "structure_from_learned_potential": {"lattice_angstrom": [[9.567, 5.524, 0.0], [-9.567, 5.524, 0.0], [0.0, 0.0, 46.529]], "sites_fractional": [["Ga", 0.0089, 0.5016, 0.6033], ["Ga", 0.1698, 0.8393, 0.6028], ["Ga", 0.9974, 0.9945, 0.6054], ["Ga", 0.1755, 0.3328, 0.6002], ["Ga", 0.3387, 0.668, 0.6026], ["Ga", 0.3375, 0.1654, 0.6006], ["Ga", 0.5068, 0.5019, 0.5998], ["Ga", 0.6723, 0.8488, 0.6049], ["Ga", 0.4983, 0.9959, 0.6023], ["Ga", 0.6714, 0.3294, 0.6063], ["Ga", 0.8319, 0.6649, 0.6014], ["Ga", 0.8426, 0.1693, 0.6019], ["N", 0.1709, 0.6703, 0.5905], ["N", 0.3356, 0.0003, 0.5875], ["N", 0.1657, 0.1602, 0.5893], ["N", 0.3407, 0.5032, 0.5881], ["N", 0.5015, 0.8315, 0.5887], ["N", 0.508, 0.3347, 0.5889], ["N", 0.669, 0.6754, 0.5899], ["N", 0.8401, 0.0025, 0.5882], ["N", 0.6702, 0.1641, 0.5903], ["N", 0.8392, 0.4987, 0.5907], ["N", 0.9985, 0.8303, 0.5892], ["N", 0.0102, 0.341, 0.5882], ["Ga", 0.167, 0.6673, 0.5476], ["Ga", 0.3336, 0.9996, 0.5465], ["Ga", 0.1653, 0.1643, 0.5472], ["Ga", 0.3343, 0.5009, 0.5464], ["Ga", 0.5009, 0.8332, 0.5472], ["Ga", 0.5016, 0.333, 0.547], ["Ga", 0.6673, 0.6694, 0.5473], ["Ga", 0.8343, 0.9998, 0.5472], ["Ga", 0.667, 0.1664, 0.5479], ["Ga", 0.8339, 0.499, 0.5479], ["Ga", 0.9999, 0.8338, 0.5474], ["Ga", 0.0008, 0.3344, 0.5467], ["N", 0.0, 0.5, 0.5334], ["N", 0.1667, 0.8333, 0.5334], ["N", 0.0, 0.0, 0.5334], ["N", 0.1667, 0.3333, 0.5334], ["N", 0.3333, 0.6667, 0.5334], ["N", 0.3333, 0.1667, 0.5334], ["N", 0.5, 0.5, 0.5334], ["N", 0.6667, 0.8333, 0.5334], ["N", 0.5, 0.0, 0.5334], ["N", 0.6667, 0.3333, 0.5334], ["N", 0.8333, 0.6667, 0.5334], ["N", 0.8333, 0.1667, 0.5334], ["Ga", 0.0, 0.5, 0.4914], ["Ga", 0.1667, 0.8333, 0.4914], ["Ga", 0.0, 0.0, 0.4914], ["Ga", 0.1667, 0.3333, 0.4914], ["Ga", 0.3333, 0.6667, 0.4914], ["Ga", 0.3333, 0.1667, 0.4914], ["Ga", 0.5, 0.5, 0.4914], ["Ga", 0.6667, 0.8333, 0.4914], ["Ga", 0.5, 0.0, 0.4914], ["Ga", 0.6667, 0.3333, 0.4914], ["Ga", 0.8333, 0.6667, 0.4914], ["Ga", 0.8333, 0.1667, 0.4914], ["N", 0.1667, 0.6667, 0.4776], ["N", 0.3333, 1.0, 0.4776], ["N", 0.1667, 0.1667, 0.4776], ["N", 0.3333, 0.5, 0.4776], ["N", 0.5, 0.8333, 0.4776], ["N", 0.5, 0.3333, 0.4776], ["N", 0.6667, 0.6667, 0.4776], ["N", 0.8333, 1.0, 0.4776], ["N", 0.6667, 0.1667, 0.4776], ["N", 0.8333, 0.5, 0.4776], ["N", 0.0, 0.8333, 0.4776], ["N", 1.0, 0.3333, 0.4776], ["Ga", 0.1667, 0.6667, 0.4356], ["Ga", 0.3333, 1.0, 0.4356], ["Ga", 0.1667, 0.1667, 0.4356], ["Ga", 0.3333, 0.5, 0.4356], ["Ga", 0.5, 0.8333, 0.4356], ["Ga", 0.5, 0.3333, 0.4356], ["Ga", 0.6667, 0.6667, 0.4356], ["Ga", 0.8333, 1.0, 0.4356], ["Ga", 0.6667, 0.1667, 0.4356], ["Ga", 0.8333, 0.5, 0.4356], ["Ga", 0.0, 0.8333, 0.4356], ["Ga", 1.0, 0.3333, 0.4356], ["N", 0.0, 0.5, 0.4218], ["N", 0.1667, 0.8333, 0.4218], ["N", 0.0, 0.0, 0.4218], ["N", 0.1667, 0.3333, 0.4218], ["N", 0.3333, 0.6667, 0.4218], ["N", 0.3333, 0.1667, 0.4218], ["N", 0.5, 0.5, 0.4218], ["N", 0.6667, 0.8333, 0.4218], ["N", 0.5, 0.0, 0.4218], ["N", 0.6667, 0.3333, 0.4218], ["N", 0.8333, 0.6667, 0.4218], ["N", 0.8333, 0.1667, 0.4218], ["Ga", 0.0, 0.5, 0.3797], ["Ga", 0.1667, 0.8333, 0.3797], ["Ga", 0.0, 0.0, 0.3797], ["Ga", 0.1667, 0.3333, 0.3797], ["Ga", 0.3333, 0.6667, 0.3797], ["Ga", 0.3333, 0.1667, 0.3797], ["Ga", 0.5, 0.5, 0.3797], ["Ga", 0.6667, 0.8333, 0.3797], ["Ga", 0.5, 0.0, 0.3797], ["Ga", 0.6667, 0.3333, 0.3797], ["Ga", 0.8333, 0.6667, 0.3797], ["Ga", 0.8333, 0.1667, 0.3797], ["N", 0.1667, 0.6667, 0.366], ["N", 0.3333, 1.0, 0.366], ["N", 0.1667, 0.1667, 0.366], ["N", 0.3333, 0.5, 0.366], ["N", 0.5, 0.8333, 0.366], ["N", 0.5, 0.3333, 0.366], ["N", 0.6667, 0.6667, 0.366], ["N", 0.8333, 1.0, 0.366], ["N", 0.6667, 0.1667, 0.366], ["N", 0.8333, 0.5, 0.366], ["N", 0.0, 0.8333, 0.366], ["N", 1.0, 0.3333, 0.366], ["H", 0.3333, 1.0, 0.3441], ["H", 0.1667, 0.1667, 0.3441], ["H", 0.3333, 0.5, 0.3441], ["H", 0.5, 0.8333, 0.3441], ["H", 0.6667, 0.6667, 0.3441], ["H", 0.6667, 0.1667, 0.3441], ["H", 0.8333, 0.5, 0.3441], ["H", 0.0, 0.8333, 0.3441], ["H", 1.0, 0.3333, 0.3441], ["Ga", 0.9943, 0.4978, 0.9974], ["Ga", 0.1644, 0.8338, 0.0007], ["Ga", 0.0017, 0.9992, 0.0011], ["Ga", 0.1614, 0.3291, 0.0013], ["Ga", 0.3345, 0.6707, 0.9997], ["Ga", 0.3342, 0.1655, 0.9964], ["Ga", 0.4989, 0.4978, 0.007], ["Ga", 0.6695, 0.8328, 0.0027], ["Ga", 0.499, 0.9971, 0.0024], ["Ga", 0.6703, 0.3307, 0.9997], ["Ga", 0.8296, 0.6645, 0.9982], ["Ga", 0.8319, 0.1637, 0.0017], ["N", 0.1642, 0.6642, 0.0122], ["N", 0.3329, 0.0011, 0.0136], ["N", 0.1733, 0.1688, 0.0135], ["N", 0.3323, 0.5017, 0.0131], ["N", 0.5005, 0.8319, 0.0146], ["N", 0.5008, 0.3308, 0.0129], ["N", 0.6654, 0.6632, 0.0149], ["N", 0.8349, 0.0001, 0.0157], ["N", 0.6643, 0.1627, 0.0149], ["N", 0.831, 0.4999, 0.0135], ["N", 0.9958, 0.8281, 0.0139], ["N", 0.9976, 0.3348, 0.0139], ["Ga", 0.1653, 0.6657, 0.0551], ["Ga", 0.333, 0.0006, 0.0557], ["Ga", 0.1682, 0.1667, 0.0555], ["Ga", 0.3319, 0.5006, 0.0564], ["Ga", 0.5002, 0.8333, 0.0564], ["Ga", 0.5001, 0.3307, 0.0559], ["Ga", 0.6687, 0.6675, 0.0569], ["Ga", 0.8343, 0.0008, 0.0566], ["Ga", 0.6668, 0.1663, 0.0564], ["Ga", 0.8335, 0.5004, 0.0552], ["Ga", 0.999, 0.8323, 0.0557], ["Ga", 0.9992, 0.3341, 0.0557], ["N", 0.0, 0.5, 0.0696], ["N", 0.1667, 0.8333, 0.0696], ["N", 0.0, 0.0, 0.0696], ["N", 0.1667, 0.3333, 0.0696], ["N", 0.3333, 0.6667, 0.0696], ["N", 0.3333, 0.1667, 0.0696], ["N", 0.5, 0.5, 0.0696], ["N", 0.6667, 0.8333, 0.0696], ["N", 0.5, 0.0, 0.0696], ["N", 0.6667, 0.3333, 0.0696], ["N", 0.8333, 0.6667, 0.0696], ["N", 0.8333, 0.1667, 0.0696], ["Ga", 0.0, 0.5, 0.1116], ["Ga", 0.1667, 0.8333, 0.1116], ["Ga", 0.0, 0.0, 0.1116], ["Ga", 0.1667, 0.3333, 0.1116], ["Ga", 0.3333, 0.6667, 0.1116], ["Ga", 0.3333, 0.1667, 0.1116], ["Ga", 0.5, 0.5, 0.1116], ["Ga", 0.6667, 0.8333, 0.1116], ["Ga", 0.5, 0.0, 0.1116], ["Ga", 0.6667, 0.3333, 0.1116], ["Ga", 0.8333, 0.6667, 0.1116], ["Ga", 0.8333, 0.1667, 0.1116], ["N", 0.1667, 0.6667, 0.1254], ["N", 0.3333, 1.0, 0.1254], ["N", 0.1667, 0.1667, 0.1254], ["N", 0.3333, 0.5, 0.1254], ["N", 0.5, 0.8333, 0.1254], ["N", 0.5, 0.3333, 0.1254], ["N", 0.6667, 0.6667, 0.1254], ["N", 0.8333, 1.0, 0.1254], ["N", 0.6667, 0.1667, 0.1254], ["N", 0.8333, 0.5, 0.1254], ["N", 0.0, 0.8333, 0.1254], ["N", 1.0, 0.3333, 0.1254], ["Ga", 0.1667, 0.6667, 0.1675], ["Ga", 0.3333, 1.0, 0.1675], ["Ga", 0.1667, 0.1667, 0.1675], ["Ga", 0.3333, 0.5, 0.1675], ["Ga", 0.5, 0.8333, 0.1675], ["Ga", 0.5, 0.3333, 0.1675], ["Ga", 0.6667, 0.6667, 0.1675], ["Ga", 0.8333, 1.0, 0.1675], ["Ga", 0.6667, 0.1667, 0.1675], ["Ga", 0.8333, 0.5, 0.1675], ["Ga", 0.0, 0.8333, 0.1675], ["Ga", 1.0, 0.3333, 0.1675], ["N", 0.0, 0.5, 0.1812], ["N", 0.1667, 0.8333, 0.1812], ["N", 0.0, 0.0, 0.1812], ["N", 0.1667, 0.3333, 0.1812], ["N", 0.3333, 0.6667, 0.1812], ["N", 0.3333, 0.1667, 0.1812], ["N", 0.5, 0.5, 0.1812], ["N", 0.6667, 0.8333, 0.1812], ["N", 0.5, 0.0, 0.1812], ["N", 0.6667, 0.3333, 0.1812], ["N", 0.8333, 0.6667, 0.1812], ["N", 0.8333, 0.1667, 0.1812], ["Ga", 0.0, 0.5, 0.2233], ["Ga", 0.1667, 0.8333, 0.2233], ["Ga", 0.0, 0.0, 0.2233], ["Ga", 0.1667, 0.3333, 0.2233], ["Ga", 0.3333, 0.6667, 0.2233], ["Ga", 0.3333, 0.1667, 0.2233], ["Ga", 0.5, 0.5, 0.2233], ["Ga", 0.6667, 0.8333, 0.2233], ["Ga", 0.5, 0.0, 0.2233], ["Ga", 0.6667, 0.3333, 0.2233], ["Ga", 0.8333, 0.6667, 0.2233], ["Ga", 0.8333, 0.1667, 0.2233], ["N", 0.1667, 0.6667, 0.237], ["N", 0.3333, 1.0, 0.237], ["N", 0.1667, 0.1667, 0.237], ["N", 0.3333, 0.5, 0.237], ["N", 0.5, 0.8333, 0.237], ["N", 0.5, 0.3333, 0.237], ["N", 0.6667, 0.6667, 0.237], ["N", 0.8333, 1.0, 0.237], ["N", 0.6667, 0.1667, 0.237], ["N", 0.8333, 0.5, 0.237], ["N", 0.0, 0.8333, 0.237], ["N", 1.0, 0.3333, 0.237], ["H", 0.3333, 1.0, 0.259], ["H", 0.1667, 0.1667, 0.259], ["H", 0.3333, 0.5, 0.259], ["H", 0.5, 0.8333, 0.259], ["H", 0.6667, 0.6667, 0.259], ["H", 0.6667, 0.1667, 0.259], ["H", 0.8333, 0.5, 0.259], ["H", 0.0, 0.8333, 0.259], ["H", 1.0, 0.3333, 0.259], ["O", 0.8004, 0.9074, 0.695], ["O", 0.0276, 0.4299, 0.8132], ["O", 0.5386, 0.828, 0.6934], ["O", 0.4837, 0.9828, 0.9601], ["Ga", 0.5438, 0.7443, 0.8566], ["O", 0.5267, 0.4779, 0.6417], ["O", 0.4007, 0.9655, 0.8443], ["O", 0.6927, 0.1501, 0.9121], ["O", 0.2916, 0.2859, 0.7933], ["O", 0.4827, 0.5662, 0.7755], ["O", 0.8297, 0.1499, 0.9621], ["P", 0.1894, 0.518, 0.7224], ["Ga", 0.8858, 0.5781, 0.9327], ["O", 0.487, 0.2003, 0.9069], ["Ga", 0.8569, 0.0422, 0.664], ["O", 0.7403, 0.1201, 0.6794], ["Ga", 0.8543, 0.004, 0.949], ["P", 0.2125, 0.6149, 0.6634], ["O", 0.3219, 0.1085, 0.7654], ["Ga", 0.8437, 0.3013, 0.9376], ["O", 0.015, 0.6056, 0.783], ["Ga", 0.1737, 0.1492, 0.7014], ["O", 0.8989, 0.9519, 0.8357], ["O", 0.3247, 0.6367, 0.7337], ["Ga", 0.3199, 0.1963, 0.9186], ["O", 0.7006, 0.337, 0.6443], ["O", 0.517, 0.5935, 0.9275], ["O", 0.3338, 0.6494, 0.6429], ["O", 0.6685, 0.4638, 0.867], ["O", 0.6341, 0.2301, 0.8491], ["O", 0.4929, 0.0908, 0.6851], ["O", 0.8861, 0.6874, 0.8562], ["O", 0.2117, 0.5017, 0.6874], ["O", 0.678, 0.705, 0.8685], ["O", 0.3823, 0.186, 0.9577], ["O", 0.2597, 0.4784, 0.9177], ["O", 0.0366, 0.1757, 0.6831], ["Ga", 0.6064, 0.0563, 0.8335], ["P", 0.4066, 0.5146, 0.904], ["O", 0.5329, 0.8558, 0.9203], ["O", 0.0878, 0.8087, 0.75], ["P", 0.5565, 0.9836, 0.7635], ["O", 0.9556, 0.9519, 0.6444], ["O", 0.9254, 0.2087, 0.7305], ["Ga", 0.6307, 0.3819, 0.827], ["O", 0.8804, 0.1042, 0.8749], ["O", 0.5298, 0.7156, 0.8184], ["O", 0.7759, 0.3671, 0.7093], ["O", 0.6284, 0.6921, 0.6681], ["P", 0.2766, 0.949, 0.828], ["P", 0.1732, 0.8635, 0.9292], ["O", 0.0043, 0.3124, 0.9203], ["O", 0.699, 0.8353, 0.9646], ["O", 0.9253, 0.1968, 0.6371], ["O", 0.1635, 0.2158, 0.9222], ["P", 0.0564, 0.2337, 0.7459], ["P", 0.9226, 0.454, 0.7976], ["Ga", 0.3615, 0.3239, 0.658], ["Ga", 0.7061, 0.7256, 0.933], ["Ga", 0.6637, 0.2888, 0.8872], ["Ga", 0.5678, 0.9709, 0.6677], ["P", 0.9077, 0.094, 0.8429], ["O", 0.0597, 0.2101, 0.8374], ["O", 0.5524, 0.0232, 0.7948], ["O", 0.3078, 0.8476, 0.9216], ["Ga", 0.8066, 0.2731, 0.7386], ["O", 0.4398, 0.9521, 0.6396], ["O", 0.4097, 0.6037, 0.8789], ["O", 0.2285, 0.3527, 0.6389], ["O", 0.6633, 0.4992, 0.6869], ["Ga", 0.6722, 0.2455, 0.678], ["O", 0.2127, 0.7287, 0.6794], ["O", 0.5195, 0.2745, 0.7963], ["O", 0.8123, 0.4144, 0.911], ["O", 0.1738, 0.8701, 0.962], ["O", 0.4002, 0.378, 0.897], ["Ga", 0.9675, 0.8346, 0.8309], ["Ga", 0.8359, 0.5596, 0.7095], ["Ga", 0.1461, 0.3396, 0.8093], ["O", 0.8412, 0.3515, 0.7739], ["O", 0.7982, 0.1073, 0.8249], ["Ga", 0.5006, 0.6939, 0.7491], ["O", 0.2451, 0.8634, 0.8006], ["P", 0.4241, 0.8441, 0.9402], ["O", 0.049, 0.7318, 0.9183], ["O", 0.3093, 0.5001, 0.8172], ["O", 0.6451, 0.1104, 0.7449], ["O", 0.1837, 0.9991, 0.6881], ["P", 0.4637, 0.561, 0.8082], ["O", 0.1648, 0.8755, 0.6408], ["O", 0.1019, 0.1292, 0.7382], ["O", 0.009, 0.0153, 0.9631], ["O", 0.2984, 0.0991, 0.8198], ["O", 0.1838, 0.3813, 0.7344], ["O", 0.6194, 0.6914, 0.7216], ["P", 0.9648, 0.7022, 0.7682], ["O", 0.3554, 0.1732, 0.6401], ["P", 0.6518, 0.7879, 0.6959], ["O", 0.2004, 0.9956, 0.9145], ["P", 0.3607, 0.2, 0.7923], ["O", 0.1427, 0.8884, 0.8459], ["Ga", 0.0727, 0.3215, 0.6596], ["O", 0.4088, 0.9096, 0.7498], ["O", 0.7998, 0.6478, 0.9587], ["Ga", 0.5337, 0.1597, 0.9416], ["O", 0.5401, 0.4954, 0.8231], ["O", 0.7891, 0.6352, 0.6409], ["O", 0.8186, 0.4694, 0.8167], ["O", 0.681, 0.2921, 0.9617], ["O", 0.956, 0.4864, 0.9587], ["Ga", 0.7119, 0.0037, 0.8953], ["Ga", 0.0297, 0.8599, 0.6673], ["O", 0.3385, 0.3075, 0.6952], ["P", 0.752, 0.6235, 0.8734], ["O", 0.0577, 0.5181, 0.7268], ["Ga", 0.2641, 0.9225, 0.763], ["O", 0.9345, 0.717, 0.6907], ["O", 0.7918, 0.9086, 0.9148], ["O", 0.0726, 0.4984, 0.6471], ["O", 0.6035, 0.8739, 0.7615], ["O", 0.779, 0.6386, 0.9064], ["O", 0.8413, 0.6113, 0.7486], ["O", 0.6844, 0.93, 0.6404], ["O", 0.1666, 0.3665, 0.9632], ["O", 0.5986, 0.9261, 0.8632], ["Ga", 0.3304, 0.0157, 0.6623], ["O", 0.9288, 0.7721, 0.7926], ["P", 0.1421, 0.3356, 0.9309], ["P", 0.6623, 0.5744, 0.6602], ["O", 0.3579, 0.7196, 0.9606], ["O", 0.0415, 0.2465, 0.7775]]}, "structure_after_r2scan": {"lattice_angstrom": [[9.567, 5.524, 0.0], [-9.567, 5.524, 0.0], [0.0, 0.0, 46.529]], "sites_fractional": [["Ga", 0.0067, 0.5019, 0.6036], ["Ga", 0.1669, 0.8393, 0.603], ["Ga", 0.9942, 0.993, 0.6057], ["Ga", 0.1714, 0.3317, 0.6006], ["Ga", 0.3357, 0.6673, 0.6025], ["Ga", 0.3349, 0.1653, 0.6011], ["Ga", 0.5037, 0.501, 0.6003], ["Ga", 0.6696, 0.8486, 0.605], ["Ga", 0.4954, 0.9953, 0.6025], ["Ga", 0.6685, 0.3287, 0.6063], ["Ga", 0.8282, 0.6635, 0.6017], ["Ga", 0.8398, 0.169, 0.6021], ["N", 0.1691, 0.671, 0.5903], ["N", 0.3329, 0.0005, 0.5876], ["N", 0.1632, 0.1598, 0.5895], ["N", 0.3377, 0.502, 0.5884], ["N", 0.4989, 0.8311, 0.5887], ["N", 0.5054, 0.3345, 0.589], ["N", 0.6658, 0.6742, 0.5899], ["N", 0.838, 0.0025, 0.5884], ["N", 0.6676, 0.1635, 0.5903], ["N", 0.8363, 0.4981, 0.5908], ["N", 0.995, 0.8292, 0.5893], ["N", 0.0078, 0.3405, 0.5882], ["Ga", 0.1667, 0.6675, 0.5477], ["Ga", 0.3333, 0.9998, 0.5466], ["Ga", 0.165, 0.1643, 0.5475], ["Ga", 0.334, 0.5007, 0.5467], ["Ga", 0.5005, 0.8332, 0.5473], ["Ga", 0.5014, 0.333, 0.5472], ["Ga", 0.6667, 0.6692, 0.5475], ["Ga", 0.8343, 1.0, 0.5474], ["Ga", 0.6666, 0.1664, 0.548], ["Ga", 0.8336, 0.499, 0.548], ["Ga", 0.9994, 0.8336, 0.5476], ["Ga", 0.0007, 0.3345, 0.5468], ["N", 0.0, 0.5, 0.5334], ["N", 0.1667, 0.8333, 0.5334], ["N", 0.0, 0.0, 0.5334], ["N", 0.1667, 0.3333, 0.5334], ["N", 0.3333, 0.6667, 0.5334], ["N", 0.3333, 0.1667, 0.5334], ["N", 0.5, 0.5, 0.5334], ["N", 0.6667, 0.8333, 0.5334], ["N", 0.5, 0.0, 0.5334], ["N", 0.6667, 0.3333, 0.5334], ["N", 0.8333, 0.6667, 0.5334], ["N", 0.8333, 0.1667, 0.5334], ["Ga", 0.0, 0.5, 0.4914], ["Ga", 0.1667, 0.8333, 0.4914], ["Ga", 0.0, 0.0, 0.4914], ["Ga", 0.1667, 0.3333, 0.4914], ["Ga", 0.3333, 0.6667, 0.4914], ["Ga", 0.3333, 0.1667, 0.4914], ["Ga", 0.5, 0.5, 0.4914], ["Ga", 0.6667, 0.8333, 0.4914], ["Ga", 0.5, 0.0, 0.4914], ["Ga", 0.6667, 0.3333, 0.4914], ["Ga", 0.8333, 0.6667, 0.4914], ["Ga", 0.8333, 0.1667, 0.4914], ["N", 0.1667, 0.6667, 0.4776], ["N", 0.3333, 1.0, 0.4776], ["N", 0.1667, 0.1667, 0.4776], ["N", 0.3333, 0.5, 0.4776], ["N", 0.5, 0.8333, 0.4776], ["N", 0.5, 0.3333, 0.4776], ["N", 0.6667, 0.6667, 0.4776], ["N", 0.8333, 1.0, 0.4776], ["N", 0.6667, 0.1667, 0.4776], ["N", 0.8333, 0.5, 0.4776], ["N", 0.0, 0.8333, 0.4776], ["N", 1.0, 0.3333, 0.4776], ["Ga", 0.1667, 0.6667, 0.4356], ["Ga", 0.3333, 1.0, 0.4356], ["Ga", 0.1667, 0.1667, 0.4356], ["Ga", 0.3333, 0.5, 0.4356], ["Ga", 0.5, 0.8333, 0.4356], ["Ga", 0.5, 0.3333, 0.4356], ["Ga", 0.6667, 0.6667, 0.4356], ["Ga", 0.8333, 1.0, 0.4356], ["Ga", 0.6667, 0.1667, 0.4356], ["Ga", 0.8333, 0.5, 0.4356], ["Ga", 0.0, 0.8333, 0.4356], ["Ga", 1.0, 0.3333, 0.4356], ["N", 0.0, 0.5, 0.4218], ["N", 0.1667, 0.8333, 0.4218], ["N", 0.0, 0.0, 0.4218], ["N", 0.1667, 0.3333, 0.4218], ["N", 0.3333, 0.6667, 0.4218], ["N", 0.3333, 0.1667, 0.4218], ["N", 0.5, 0.5, 0.4218], ["N", 0.6667, 0.8333, 0.4218], ["N", 0.5, 0.0, 0.4218], ["N", 0.6667, 0.3333, 0.4218], ["N", 0.8333, 0.6667, 0.4218], ["N", 0.8333, 0.1667, 0.4218], ["Ga", 0.0, 0.5, 0.3797], ["Ga", 0.1667, 0.8333, 0.3797], ["Ga", 0.0, 0.0, 0.3797], ["Ga", 0.1667, 0.3333, 0.3797], ["Ga", 0.3333, 0.6667, 0.3797], ["Ga", 0.3333, 0.1667, 0.3797], ["Ga", 0.5, 0.5, 0.3797], ["Ga", 0.6667, 0.8333, 0.3797], ["Ga", 0.5, 0.0, 0.3797], ["Ga", 0.6667, 0.3333, 0.3797], ["Ga", 0.8333, 0.6667, 0.3797], ["Ga", 0.8333, 0.1667, 0.3797], ["N", 0.1667, 0.6667, 0.366], ["N", 0.3333, 1.0, 0.366], ["N", 0.1667, 0.1667, 0.366], ["N", 0.3333, 0.5, 0.366], ["N", 0.5, 0.8333, 0.366], ["N", 0.5, 0.3333, 0.366], ["N", 0.6667, 0.6667, 0.366], ["N", 0.8333, 1.0, 0.366], ["N", 0.6667, 0.1667, 0.366], ["N", 0.8333, 0.5, 0.366], ["N", 0.0, 0.8333, 0.366], ["N", 1.0, 0.3333, 0.366], ["H", 0.3333, 1.0, 0.3441], ["H", 0.1667, 0.1667, 0.3441], ["H", 0.3333, 0.5, 0.3441], ["H", 0.5, 0.8333, 0.3441], ["H", 0.6667, 0.6667, 0.3441], ["H", 0.6667, 0.1667, 0.3441], ["H", 0.8333, 0.5, 0.3441], ["H", 0.0, 0.8333, 0.3441], ["H", 1.0, 0.3333, 0.3441], ["Ga", 0.9917, 0.4966, 0.9966], ["Ga", 0.162, 0.8329, 0.0008], ["Ga", 0.9989, 0.9978, 0.0005], ["Ga", 0.1589, 0.3292, 0.0015], ["Ga", 0.3316, 0.6695, 0.9998], ["Ga", 0.3326, 0.1649, 0.9964], ["Ga", 0.4985, 0.4978, 0.0063], ["Ga", 0.6676, 0.8326, 0.0025], ["Ga", 0.4967, 0.9965, 0.002], ["Ga", 0.668, 0.33, 0.9993], ["Ga", 0.8276, 0.6637, 0.9979], ["Ga", 0.8306, 0.1637, 0.0014], ["N", 0.1617, 0.6632, 0.0122], ["N", 0.331, 0.0001, 0.0136], ["N", 0.1706, 0.1681, 0.0131], ["N", 0.3312, 0.501, 0.0129], ["N", 0.4982, 0.8313, 0.0145], ["N", 0.4993, 0.3305, 0.0129], ["N", 0.6644, 0.6636, 0.0148], ["N", 0.8333, 0.0001, 0.0156], ["N", 0.6624, 0.1618, 0.0147], ["N", 0.8291, 0.4992, 0.0133], ["N", 0.9939, 0.8278, 0.0139], ["N", 0.9949, 0.3347, 0.0142], ["Ga", 0.1646, 0.6654, 0.0549], ["Ga", 0.3328, 0.0005, 0.0556], ["Ga", 0.1678, 0.1665, 0.0552], ["Ga", 0.3319, 0.5005, 0.0562], ["Ga", 0.5, 0.8335, 0.0562], ["Ga", 0.5, 0.3308, 0.0557], ["Ga", 0.6686, 0.6675, 0.0567], ["Ga", 0.8342, 0.001, 0.0565], ["Ga", 0.6665, 0.1661, 0.0561], ["Ga", 0.8333, 0.5004, 0.0549], ["Ga", 0.9986, 0.8322, 0.0555], ["Ga", 0.9984, 0.3342, 0.0557], ["N", 0.0, 0.5, 0.0696], ["N", 0.1667, 0.8333, 0.0696], ["N", 0.0, 0.0, 0.0696], ["N", 0.1667, 0.3333, 0.0696], ["N", 0.3333, 0.6667, 0.0696], ["N", 0.3333, 0.1667, 0.0696], ["N", 0.5, 0.5, 0.0696], ["N", 0.6667, 0.8333, 0.0696], ["N", 0.5, 0.0, 0.0696], ["N", 0.6667, 0.3333, 0.0696], ["N", 0.8333, 0.6667, 0.0696], ["N", 0.8333, 0.1667, 0.0696], ["Ga", 0.0, 0.5, 0.1116], ["Ga", 0.1667, 0.8333, 0.1116], ["Ga", 0.0, 0.0, 0.1116], ["Ga", 0.1667, 0.3333, 0.1116], ["Ga", 0.3333, 0.6667, 0.1116], ["Ga", 0.3333, 0.1667, 0.1116], ["Ga", 0.5, 0.5, 0.1116], ["Ga", 0.6667, 0.8333, 0.1116], ["Ga", 0.5, 0.0, 0.1116], ["Ga", 0.6667, 0.3333, 0.1116], ["Ga", 0.8333, 0.6667, 0.1116], ["Ga", 0.8333, 0.1667, 0.1116], ["N", 0.1667, 0.6667, 0.1254], ["N", 0.3333, 1.0, 0.1254], ["N", 0.1667, 0.1667, 0.1254], ["N", 0.3333, 0.5, 0.1254], ["N", 0.5, 0.8333, 0.1254], ["N", 0.5, 0.3333, 0.1254], ["N", 0.6667, 0.6667, 0.1254], ["N", 0.8333, 1.0, 0.1254], ["N", 0.6667, 0.1667, 0.1254], ["N", 0.8333, 0.5, 0.1254], ["N", 0.0, 0.8333, 0.1254], ["N", 1.0, 0.3333, 0.1254], ["Ga", 0.1667, 0.6667, 0.1675], ["Ga", 0.3333, 1.0, 0.1675], ["Ga", 0.1667, 0.1667, 0.1675], ["Ga", 0.3333, 0.5, 0.1675], ["Ga", 0.5, 0.8333, 0.1675], ["Ga", 0.5, 0.3333, 0.1675], ["Ga", 0.6667, 0.6667, 0.1675], ["Ga", 0.8333, 1.0, 0.1675], ["Ga", 0.6667, 0.1667, 0.1675], ["Ga", 0.8333, 0.5, 0.1675], ["Ga", 0.0, 0.8333, 0.1675], ["Ga", 1.0, 0.3333, 0.1675], ["N", 0.0, 0.5, 0.1812], ["N", 0.1667, 0.8333, 0.1812], ["N", 0.0, 0.0, 0.1812], ["N", 0.1667, 0.3333, 0.1812], ["N", 0.3333, 0.6667, 0.1812], ["N", 0.3333, 0.1667, 0.1812], ["N", 0.5, 0.5, 0.1812], ["N", 0.6667, 0.8333, 0.1812], ["N", 0.5, 0.0, 0.1812], ["N", 0.6667, 0.3333, 0.1812], ["N", 0.8333, 0.6667, 0.1812], ["N", 0.8333, 0.1667, 0.1812], ["Ga", 0.0, 0.5, 0.2233], ["Ga", 0.1667, 0.8333, 0.2233], ["Ga", 0.0, 0.0, 0.2233], ["Ga", 0.1667, 0.3333, 0.2233], ["Ga", 0.3333, 0.6667, 0.2233], ["Ga", 0.3333, 0.1667, 0.2233], ["Ga", 0.5, 0.5, 0.2233], ["Ga", 0.6667, 0.8333, 0.2233], ["Ga", 0.5, 0.0, 0.2233], ["Ga", 0.6667, 0.3333, 0.2233], ["Ga", 0.8333, 0.6667, 0.2233], ["Ga", 0.8333, 0.1667, 0.2233], ["N", 0.1667, 0.6667, 0.237], ["N", 0.3333, 1.0, 0.237], ["N", 0.1667, 0.1667, 0.237], ["N", 0.3333, 0.5, 0.237], ["N", 0.5, 0.8333, 0.237], ["N", 0.5, 0.3333, 0.237], ["N", 0.6667, 0.6667, 0.237], ["N", 0.8333, 1.0, 0.237], ["N", 0.6667, 0.1667, 0.237], ["N", 0.8333, 0.5, 0.237], ["N", 0.0, 0.8333, 0.237], ["N", 1.0, 0.3333, 0.237], ["H", 0.3333, 1.0, 0.259], ["H", 0.1667, 0.1667, 0.259], ["H", 0.3333, 0.5, 0.259], ["H", 0.5, 0.8333, 0.259], ["H", 0.6667, 0.6667, 0.259], ["H", 0.6667, 0.1667, 0.259], ["H", 0.8333, 0.5, 0.259], ["H", 0.0, 0.8333, 0.259], ["H", 1.0, 0.3333, 0.259], ["O", 0.7883, 0.9046, 0.6955], ["O", 0.0013, 0.4254, 0.8137], ["O", 0.5265, 0.8248, 0.693], ["O", 0.4748, 0.9789, 0.96], ["Ga", 0.5246, 0.7415, 0.8572], ["O", 0.5176, 0.4763, 0.6422], ["O", 0.3745, 0.967, 0.8474], ["O", 0.6775, 0.145, 0.9144], ["O", 0.2648, 0.2817, 0.7927], ["O", 0.4558, 0.5601, 0.7764], ["O", 0.8287, 0.151, 0.962], ["P", 0.1721, 0.5175, 0.722], ["Ga", 0.877, 0.578, 0.9322], ["O", 0.4777, 0.2027, 0.9068], ["Ga", 0.8464, 0.0401, 0.6643], ["O", 0.7289, 0.1173, 0.6794], ["Ga", 0.8489, 0.0033, 0.9484], ["P", 0.2017, 0.6141, 0.6624], ["O", 0.2991, 0.1037, 0.7664], ["Ga", 0.8356, 0.3008, 0.937], ["O", 0.9917, 0.6052, 0.7845], ["Ga", 0.1611, 0.147, 0.7027], ["O", 0.8641, 0.9461, 0.8362], ["O", 0.3125, 0.6318, 0.7318], ["Ga", 0.3116, 0.196, 0.9198], ["O", 0.6897, 0.3326, 0.6445], ["O", 0.5087, 0.5907, 0.9285], ["O", 0.3251, 0.6453, 0.6428], ["O", 0.6509, 0.4656, 0.8674], ["O", 0.6101, 0.2303, 0.8493], ["O", 0.4819, 0.0885, 0.6851], ["O", 0.8676, 0.686, 0.8551], ["O", 0.1896, 0.496, 0.6867], ["O", 0.6621, 0.706, 0.8691], ["O", 0.3782, 0.1839, 0.9579], ["O", 0.2519, 0.4786, 0.92], ["O", 0.0249, 0.1718, 0.6835], ["Ga", 0.5786, 0.0527, 0.8354], ["P", 0.396, 0.5127, 0.9053], ["O", 0.5207, 0.8496, 0.9203], ["O", 0.0667, 0.8086, 0.7518], ["P", 0.5292, 0.9744, 0.7657], ["O", 0.9461, 0.9493, 0.6446], ["O", 0.9006, 0.2027, 0.7303], ["Ga", 0.6047, 0.3793, 0.8267], ["O", 0.8554, 0.1051, 0.8751], ["O", 0.5032, 0.7105, 0.8192], ["O", 0.7606, 0.362, 0.7101], ["O", 0.6204, 0.6906, 0.6688], ["P", 0.2533, 0.9553, 0.8307], ["P", 0.164, 0.8617, 0.9295], ["O", 0.9961, 0.3138, 0.9192], ["O", 0.6915, 0.835, 0.9643], ["O", 0.9169, 0.1977, 0.6378], ["O", 0.1546, 0.2158, 0.9247], ["P", 0.0329, 0.2309, 0.7457], ["P", 0.8977, 0.4516, 0.7982], ["Ga", 0.3521, 0.322, 0.6589], ["Ga", 0.6977, 0.7253, 0.9331], ["Ga", 0.6479, 0.3017, 0.8864], ["Ga", 0.5571, 0.9689, 0.6679], ["P", 0.8791, 0.0914, 0.8431], ["O", 0.0316, 0.2025, 0.8368], ["O", 0.5223, 0.0134, 0.7969], ["O", 0.2971, 0.8431, 0.9216], ["Ga", 0.778, 0.2611, 0.7399], ["O", 0.4312, 0.9505, 0.6394], ["O", 0.3961, 0.6002, 0.8803], ["O", 0.219, 0.3496, 0.6395], ["O", 0.6531, 0.4964, 0.6873], ["Ga", 0.6619, 0.2435, 0.6784], ["O", 0.2054, 0.7302, 0.6781], ["O", 0.4986, 0.2796, 0.795], ["O", 0.8008, 0.4137, 0.9104], ["O", 0.1635, 0.8636, 0.9622], ["O", 0.3874, 0.3756, 0.8981], ["Ga", 0.9442, 0.8391, 0.8312], ["Ga", 0.8237, 0.5562, 0.7106], ["Ga", 0.1182, 0.3357, 0.8094], ["O", 0.8205, 0.3532, 0.7737], ["O", 0.77, 0.1066, 0.8255], ["Ga", 0.4837, 0.6905, 0.7498], ["O", 0.2173, 0.8641, 0.8039], ["P", 0.4133, 0.8401, 0.9405], ["O", 0.0392, 0.7324, 0.9178], ["O", 0.2816, 0.4945, 0.818], ["O", 0.6148, 0.1026, 0.7471], ["O", 0.1722, 0.9984, 0.6885], ["P", 0.4359, 0.5555, 0.8092], ["O", 0.1559, 0.8781, 0.6407], ["O", 0.0808, 0.1275, 0.7387], ["O", 0.9984, 0.004, 0.9625], ["O", 0.2869, 0.1076, 0.8211], ["O", 0.1593, 0.3777, 0.7338], ["O", 0.6052, 0.6905, 0.7226], ["P", 0.9418, 0.7017, 0.7694], ["O", 0.3478, 0.1729, 0.6406], ["P", 0.6396, 0.7856, 0.6965], ["O", 0.1937, 0.9957, 0.9153], ["P", 0.3389, 0.2005, 0.7925], ["O", 0.1182, 0.9049, 0.8478], ["Ga", 0.0644, 0.3191, 0.6604], ["O", 0.3805, 0.8961, 0.7526], ["O", 0.7914, 0.645, 0.9588], ["Ga", 0.5333, 0.1565, 0.9399], ["O", 0.5116, 0.4897, 0.8244], ["O", 0.7783, 0.6326, 0.6409], ["O", 0.7921, 0.4659, 0.8168], ["O", 0.6748, 0.2905, 0.9615], ["O", 0.9485, 0.4864, 0.9581], ["Ga", 0.6913, 0.9978, 0.8963], ["Ga", 0.0195, 0.8574, 0.668], ["O", 0.3255, 0.3054, 0.6961], ["P", 0.7376, 0.6259, 0.8734], ["O", 0.0452, 0.5264, 0.7264], ["Ga", 0.241, 0.918, 0.766], ["O", 0.9238, 0.709, 0.6902], ["O", 0.7812, 0.9081, 0.9145], ["O", 0.0637, 0.5014, 0.6453], ["O", 0.5821, 0.8696, 0.7631], ["O", 0.77, 0.6412, 0.9062], ["O", 0.8213, 0.6114, 0.7491], ["O", 0.6772, 0.9298, 0.6401], ["O", 0.1416, 0.3646, 0.9642], ["O", 0.5752, 0.9222, 0.8642], ["Ga", 0.32, 0.014, 0.6626], ["O", 0.9025, 0.7711, 0.7933], ["P", 0.1303, 0.3353, 0.9318], ["P", 0.6534, 0.5727, 0.6607], ["O", 0.3482, 0.7156, 0.9607], ["O", 0.0159, 0.2456, 0.7772]]}, "definitions": "The barrier for holes is the channel's valence edge less the insulator's, and that for electrons is the insulator's conduction edge less the channel's. By our own rule, the glass's valence edge passes over one filled level for every 20 anions, which in oxides usually puts it 0.2 to 0.7 eV under the highest, and with nitrogen can put it further. Its conduction edge passes over up to as many empty levels that are spread over fewer than ten atoms.", "run_times": ["r²SCAN and HSE06 on the channel's crystal (4 atoms): 11 s on 16 vCPUs (Intel Xeon).", "melt, quench and vibrations of the glass with PET-MAD, 6 runs (116 atoms): 2,805 to 2,894 s each on 4 vCPUs (AMD EPYC).", "r²SCAN relaxation of the glass in the DFT code, 6 runs (116 atoms): 297 to 916 s each on 16 vCPUs (AMD EPYC, Intel Xeon).", "levels of the glass in the DFT code, once with HSE06 and twice with dielectric-dependent PBE0, 6 runs (116 atoms): 390 to 702 s each on 16 vCPUs (AMD EPYC, Intel Xeon).", "melt and quench of the insulator on the channel with PET-MAD, 10 runs (299 atoms): 744 to 16,511 s each on 16 vCPUs (AMD EPYC, Intel Xeon).", "r²SCAN relaxation of the stack in the DFT code, 10 runs (389 atoms): 490 to 1,019 s each on 16 vCPUs (AMD EPYC, Intel Xeon)."]}